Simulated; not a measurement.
{"formula": "Co2GeO4", "space_group": "R-3m", "property": "magnetic ground state among collinear orders", "method": {"name": "r²SCAN+U (U = 2.3 eV on Co)", "program": "dft", "known_error": "On oxides and halides with a U in our tests, it told rightly whether a magnet has a net moment or is an antiferromagnet in 158 of 184, missed measured ordered moments by 0.3 μB on average, and gave an order to 10 of 11 that really have none. Its competing phases and elements may have used one too. Put on one zero, their energies agreed within 0.13 meV per atom in nine of ten, but about one magnetic run in fifty ended in another state."}, "notes": ["The moments are spins alone, and a site's is that within a sphere whose radius is about 0.4 of its atom's shortest bond.", "A label such as Co2 counts that element's sites, in the structure's order.", "In our tests on oxides, the gap in r²SCAN with a U missed measured ones by 0.5 eV on average, and was about as often too wide as too narrow.", "With a U, an order of the d orbitals can distort a crystal far more than it really does."], "caution": "Some of these results are doubtful; see the notes after them.", "values": {"magnetic_order": "antiferromagnetic", "kind_of_order_is_decided_in_this_method": true, "net_moment_μB_per_formula_unit": 0.0, "site_moments_μB": {"Co2": [2.61, -2.61], "Co1": [2.61, -2.61], "O2": [0.1, -0.1, 0.03, -0.03], "O1": [0.08, -0.08]}, "list_of_orders": [{"order": "the ground state's order (spins opposed in half of the Co1–Co2 pairs at 2.95 Å and none of the Co2–Co2 pairs at 2.95 Å)", "energy_meV_per_magnetic_atom": -1.1}, {"order": "parallel spins", "energy_meV_per_magnetic_atom": 0}, {"order": "spins opposed in 1/6 of the Co1–Co2 pairs at 2.95 Å and 1/3 of the Co2–Co2 pairs at 2.95 Å", "energy_meV_per_magnetic_atom": 1.1}, {"order": "spins opposed in all of the Co1–Co2 pairs at 2.95 Å and none of the Co2–Co2 pairs at 2.95 Å", "energy_meV_per_magnetic_atom": 8.8}]}, "structure": {"cell": {"a": 5.897, "c": 14.423}, "sites": [["Co", "3a", 0, 0, 0], ["Co", "9d", 0.5, 0, 0.5], ["Ge", "6c", 0, 0, 0.3756], ["O", "6c", 0, 0, 0.2525], ["O", "18h", 0.1645, 0.8355, 0.5833]], "relaxed_in": "r²SCAN+U (U = 2.3 eV on Co)", "starting_structure": "a calculated one from the Materials Project"}, "measured": ["The measured magnetic order is antiferromagnetic, with k = (1/2, 1/2, 1/2), by neutron diffraction, at low temperature (quoted by Tomiyasu et al., arXiv:1102.4395, 2011).", "The measured ordered moment of its Co atoms is about 3 μB (quoted by Tomiyasu et al., arXiv:1102.4395, 2011).", "A real order can be non-collinear, or repeat over a longer distance than any of the few arrangements that are calculated.", "An ordered moment that is measured by neutrons includes the orbital part, and in an antiferromagnet is lowered by zero-point fluctuations of the spins, while a calculated one is the spin within a sphere."], "ground_state": {"method": "r²SCAN+U", "program": "dft", "energy_above_hull_meV_per_atom": 0}, "notes_on_the_results": {"notes": ["By their coarse meshes of k-points, the list's energies can be several meV off.", "The crystal's structure is within 0.1 Å of space group Fd-3m.", "The crystal's relaxation began in space group Fd-3m with 14 atoms in the primitive cell, and didn't keep that symmetry.", "Spins are opposed in half of the Co1–Co2 pairs at 2.95 Å and in none of the Co2–Co2 pairs at 2.95 Å. The spins form (001) layers 2.4 Å apart, two up and two down. In the usual cubic axes of the undistorted crystal, they are (111) layers.", "This is the lowest state found from ten collinear starts. The list's distances and energies, per Co, are from rougher runs with fewer k-points, on the structure relaxed from parallel spins. With the two compared states relaxed and with the full k-points, this state lies 1.1 meV per Co below parallel spins. The list leaves out further states, from +5.2 up.", "The electrons with a U may settle in several states, and this is the lowest that a search found in this cell. The orbitals with a U have less symmetry than the starting structure, and the atoms were free to follow. A run that starts from free atoms' orbitals, with high parallel spins, ends instead in a metal. Before DFT's relaxation, which may have begun from a structure that a learned potential had relaxed, that lies 189 meV per atom above the lowest state that a search of the orbitals finds."]}}